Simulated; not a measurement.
{"formula": "Ag2PbNpBr8", "space_group": "P-1", "property": "orbital make-up of the electronic states", "method": {"name": "r²SCAN+U (U = 1 eV on Np), with Löwdin's projections of the states", "program": "dft", "known_error": "We haven't tested it with a U on an f shell, and without a U another choice of orbitals often changes a share by 10 to 60% of itself, and typically moves a centre by 0.1 eV, or by 0.3 for an early metal's d and 0.7 for a metal's p."}, "notes": ["The DFT code projects the states on free atoms' orbitals, made orthogonal by Löwdin's method, and our own script averages over energy, so counts and shares are approximate.", "A shell's centre is the mean energy of the middle 80% of its filled states, over all its element's atoms, and its marks are the means around their 10% and 90% points. Its count includes its share of the bonds, so a formally empty shell has one too.", "Energies are from the valence-band top, and states are counted down to −12 eV, or −17 for Pb 6s, Pb 6p, Np 6d and Br 4p. A shell may have gaps between its marks, so its centre is a mean and needn't be a level. Weight in a distant band can pull a mark far out, and the centre too.", "The U lowers the filled states of the shell that it acts on and raises the empty ones, so these figures depend on its size.", "In reality the 5f states of Np are much changed by spin–orbit coupling and by correlation, which are left out, so their figures are only a rough guide.", "The shares of the highest filled and the lowest empty state are means over any states that are degenerate with them. Those within 0.3 eV can differ, since a flatter band nearby can outweigh that state.", "The rest of the states lies in shells that aren't named, such as most elements' outer s, or in no orbital, as between the atoms. Most metals' empty p shells aren't projected on, so their neighbours' counts and shares take in part of that weight.", "The d shell of Np is wide enough to take in part of the neighbours' states, so its weight in the filled states can be too high.", "These states are calculated without spin–orbit coupling, which would split Br 4p and Pb 6p.", "The remaining notes are on the crystal's structure and ground state.", "The ground state's moments on neptunium are the spins alone, without the orbital moments that spin–orbit coupling brings. The real moments on neptunium, and their order, may be quite different, or they may vanish.", "r²SCAN+U can choose the wrong magnetic order, or give one to a crystal that really has none."], "caution": "The crystal's structure or ground state is in some doubt; see the notes after the results.", "values": {"filled_shells": {"Ag 4d": {"electrons_per_atom": 9.9, "centre_eV": -2.19, "lower_mark_eV": -3.4, "upper_mark_eV": -0.8}, "Pb 6s": {"electrons_per_atom": 2.0, "centre_eV": -7.08, "lower_mark_eV": -8.0, "upper_mark_eV": -1.5}, "Pb 6p": {"electrons_per_atom": 1.3, "centre_eV": null, "lower_mark_eV": null, "upper_mark_eV": -1.6}, "Np 6d": {"electrons_per_atom": 2.2, "centre_eV": null, "lower_mark_eV": null, "upper_mark_eV": -1.7}, "Np 5f": {"electrons_per_atom": 3.8, "centre_eV": -1.96, "lower_mark_eV": -2.7, "upper_mark_eV": -1.2}, "Br 4p": {"electrons_per_atom": 5.3, "centre_eV": -2.35, "lower_mark_eV": -3.7, "upper_mark_eV": -0.8}}, "shares_within_0.3_eV_of_the_valence_band_top_percent": {"Br 4p": 60, "Ag 4d": 33, "Pb 6s": 3, "Np 5f": 1, "Np 6d": 1, "Pb 6p": 1, "the rest": 2}, "shares_within_0.3_eV_of_the_conduction_band_bottom_percent": {"Np 5f": 82, "Br 4p": 16, "Ag 4d": 1, "the rest": 1}, "shares_of_the_highest_filled_state_percent": {"Br 4p": 62, "Ag 4d": 29, "Pb 6s": 5, "Np 5f": 4, "the rest": 2}, "shares_of_the_lowest_empty_state_percent": {"Np 5f": 84, "Br 4p": 13, "Pb 6p": 1, "the rest": 2}, "other_spins_edge_below_the_valence_band_top_eV": 0.07, "other_spins_edge_above_the_conduction_band_bottom_eV": 0.86, "top_and_bottom_have_opposite_spins": false}, "structure": {"cell": {"a": 6.961, "b": 7.084, "c": 8.834, "alpha": 72.17, "beta": 89.56, "gamma": 78.56}, "sites": [["Ag", "2i", 0.4839, 0.3231, 0.1862], ["Pb", "1a", 0, 0, 0], ["Np", "1b", 0, 0, 0.5], ["Br", "2i", 0.0896, 0.2615, 0.2062], ["Br", "2i", 0.1278, 0.2235, 0.6728], ["Br", "2i", 0.3694, 0.7632, 0.5216], ["Br", "2i", 0.405, 0.745, 0.0808]], "relaxed_in": "r²SCAN+U (U = 1 eV on Np)", "starting_structure": "a calculated one from the Alexandria database"}, "ground_state": {"method": "r²SCAN+U", "program": "dft", "energy_above_hull_meV_per_atom": 18, "magnetic_order": "ferromagnetic", "kind_of_order_is_decided_in_this_method": false}, "notes_on_the_results": {"notes": ["Part of Pb 6p lies far down, among the s bands, which pull its lower mark down to −13.9 eV, and can pull its centre too, which comes out at −4.10 eV, so neither is given as a value.", "Part of Np 6d lies far down, among the s bands, which pull its lower mark down to −14.7 eV, and can pull its centre too, which comes out at −4.65 eV, so neither is given as a value.", "The remaining notes are on the crystal's structure and ground state.", "The magnetic order is undecided, since the lowest states are too close to rank with confidence.", "The gap depends on the order: in r²SCAN+U and on the same k-points, another state, with opposed spins and no net moment, has a gap that is 0.05 eV wider.", "The electrons with a U may settle in several states, and this is the lowest that a search found in this cell."]}, "run_times": {"this_property": ["r²SCAN+U single point with density of states (12 atoms, 100 k-points, 504-point k-mesh for the density of states, spin-polarised): 5.3 min on 16 vCPUs (Intel Xeon)."]}}